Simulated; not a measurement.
{"formula": "La(H2PO2)3·H2O", "space_group": "P-1", "property": "Bader charges", "method": {"name": "r²SCAN+rVV10, with Bader's analysis of the density", "program": "our DFT code", "known_error": "In our tests on over 100 crystals, our DFT code's and VASP's mean charges of an element differed by 0.01 e in the median, and by about 0.3 e at most, in perchlorates, where our DFT code's match a calculation with all the electrons."}, "notes": ["Sites are numbered by element in the order of the structure's list, and are given only where an element's atoms differ by 0.05 e or more.", "A Bader charge is not an oxidation state: in a salt it's usually smaller, and in an alloy it also counts how the atoms share the space.", "Our own script averages the atoms' charges, and gives any maximum of the density on a bond between two like atoms of a non-metal or metalloid to those atoms.", "The remaining notes are on the crystal's structure and ground state.", "The gap in r²SCAN+rVV10 is typically 20 to 30% too narrow, by our tests."], "structure": {"cell": {"a": 7.145, "b": 7.957, "c": 8.731, "alpha": 109.88, "beta": 98.14, "gamma": 105.62}, "sites": [["La", "2i", 0.1554, 0.3156, 0.3743], ["H", "2i", 0.0575, 0.354, 0.8759], ["H", "2i", 0.1758, 0.9964, 0.5497], ["H", "2i", 0.1905, 0.792, 0.4672], ["H", "2i", 0.2276, 0.1691, 0.9146], ["H", "2i", 0.3537, 0.6525, 0.9204], ["H", "2i", 0.3702, 0.8848, 0.8314], ["H", "2i", 0.4486, 0.5672, 0.1255], ["H", "2i", 0.4529, 0.8622, 0.2522], ["P", "2i", 0.0345, 0.187, 0.9064], ["P", "2i", 0.3509, 0.6914, 0.7744], ["P", "2i", 0.4668, 0.7039, 0.2859], ["O", "2i", -0.0075, 0.221, 0.0774], ["O", "2i", 0.1353, 0.8692, 0.5502], ["O", "2i", 0.1167, 0.9783, 0.2432], ["O", "2i", 0.1485, 0.5703, 0.6482], ["O", "2i", 0.2865, 0.6322, 0.3477], ["O", "2i", 0.3252, 0.2419, 0.6037], ["O", "2i", 0.4712, 0.3391, 0.291]], "relaxed_in": "r²SCAN+rVV10", "starting_structure": "a calculated one from the Materials Project"}, "values": {"mean_charges_e": {"La": 2.36, "H": -0.27, "P": 3.44, "O": -1.5}, "charges_of_unlike_sites_e": {"H1": -0.57, "H2": 0.64, "H3": 0.64, "H4": -0.59, "H5": -0.58, "H6": -0.57, "H7": -0.59, "H8": -0.57, "O1": -1.54, "O2": -1.28, "O3": -1.53, "O4": -1.53, "O5": -1.53, "O6": -1.54, "O7": -1.54}, "mean_basin_volumes_Å3": {"La": 17.6, "H": 8.3, "P": 4.8, "O": 16.8}}, "ground_state": {"method": "r²SCAN+rVV10", "program": "our DFT code", "energy_above_hull_meV_per_atom": 54, "magnetic_order": "none"}, "run_times": {"this_property": ["Our DFT code, r²SCAN+rVV10 single point with Bader charges (38 atoms, 96 k-points): 27 s on 16 vCPUs (AMD EPYC)."]}}